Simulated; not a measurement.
{"formula": "Na2CeCu2Se4", "space_group": "C2/m", "property": "effective masses", "method": {"name": "r²SCAN without spin–orbit coupling or phonons, as the bare bands' conductivity masses, averaged over each edge's carriers at 300 K", "program": "The DFT code and BoltzTraP2 26.3.1"}, "notes": ["A carrier's mass is the harmonic mean over directions.", "The distance to the next band is the least at one k-point, among the states within 0.1 eV of the edge.", "Values are capped at 50 mₑ. A heavier mass is only rough, and the interpolation's noise can make it far too light.", "Coordinates of k are in the reciprocal axes of the conventional cell.", "The remaining notes are on the crystal's structure and ground state.", "r²SCAN leaves the 4f electron of trivalent Ce at the Fermi level, which can make an insulator a metal. A partly filled 4f shell has several states in r²SCAN, and a calculation can end in one that is up to 0.1 eV per atom above the lowest.", "r²SCAN puts Cu's and Ag's filled d levels too high, so such a compound's gap is typically 0.6 to 1.1 eV too narrow, and can close."], "caution": "Some of these results are doubtful; see the notes after them.", "values": {"electron_mass_mₑ": 26, "electron_masses_by_direction_mₑ": {"along b": 9.6, "at 2° from c": "over 50", "at 2° from the normal to the bc plane": "over 50"}, "electron_density_of_states_mass_mₑ": 30, "effective_density_of_conduction_states_at_300_K_per_cm3": 4.1e+21, "conduction_bottom_at": "zone-boundary point k = (0.5, 0.5, 0)", "distance_to_the_next_conduction_band_eV": 0.0, "hole_mass_mₑ": 1.1, "hole_masses_by_direction_mₑ": {"along b": 0.39, "at 8° from c": 9.3, "at 8° from the normal to the bc plane": 39}, "hole_density_of_states_mass_mₑ": 3.4, "effective_density_of_valence_states_at_300_K_per_cm3": 1.6e+20, "valence_top_at": "Γ", "distance_to_the_next_valence_band_eV": 0.38}, "structure": {"cell": {"a": 14.633, "b": 4.027, "c": 7.544, "beta": 113.29}, "sites": [["Na", "4i", 0.1336, 0, 0.5692], ["Ce", "2a", 0, 0, 0], ["Cu", "4i", 0.3151, 0, 0.0062], ["Se", "4i", 0.2114, 0, 0.2035], ["Se", "4i", 0.4841, 0, 0.2551]], "relaxed_in": "r²SCAN", "starting_structure": "a calculated one from the Alexandria database"}, "ground_state": {"method": "r²SCAN", "program": "dft", "energy_above_hull_meV_per_atom": 6, "magnetic_order": "none"}, "notes_on_the_results": {"notes": ["Electrons, whose edge lies at the zone-boundary point k = (0.5, 0.5, 0): 9.60 mₑ along b, 110 at 2° from c and 510 at 2° from the normal to the bc plane, with a harmonic mean of 26.1. Their density-of-states mass, with all bands and valleys, is 30.1 mₑ. At the edge's own wavevector, the next band lies 0.03 eV higher. Among the states within 0.1 eV of the edge, that vertical distance falls to zero.", "HSE06 puts the conduction bottom at zone-boundary point k = (0.5, 0.5, −0.5), so the electrons' masses may differ from these.", "The gap of these bands, 0.23 eV, is well under HSE06's with spin–orbit coupling, 0.92, so their edges may be other states than the real ones, or have other shapes.", "The conduction band may be cerium's 4f, which r²SCAN misplaces.", "A check of the slopes at some points suggests that the interpolation makes the electrons about 7% too light.", "The remaining notes are on the crystal's structure and ground state.", "Its Ce comes out tetravalent, with no moment, which is doubtful in a compound without N, O, F or Cl: in our tests Ce was trivalent in all 30 such compounds that had a gap and a measured structure, though most of their formulas ask for that. So the real crystal, if it exists, may have moments on Ce, and then a narrower gap or none, whatever the method's usual error."], "on_the_method": {"known_error": "We have no test on bands as narrow as its electrons', whose masses depend strongly on the functional, and whose real carriers often hop as small polarons."}}, "run_times": {"this_property": ["r²SCAN single point with band energies, 2 runs (9 atoms, 108 k-points): 13 s (bands at 1 k-point) and 24 s (bands at 86 k-points) on 4 vCPUs (Intel Xeon).", "r²SCAN single point with band energies, 4 runs (9 atoms, 108 k-points): from 12 s (bands at 253 k-points) to 21 s (bands at 320 k-points) on 16 vCPUs, summing to 69 s.", "BoltzTraP2, band interpolation and Boltzmann transport (9 atoms, 9 bands, 601 irreducible k-points): 8 s on 4 vCPUs (Intel Xeon).", "Together these used 21 vCPU-minutes."]}}